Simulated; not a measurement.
{"formula": "SrZnO2", "space_group": "Pnma", "property": "self-trapping of a carrier as a small polaron", "of": {"carrier": "electron"}, "method": {"name": "r²SCAN supercell at one k-point, searched from several distortions in PBEsol, with the carrier's self-interaction avoided by taking its energy from an orbital of the distorted, neutral cell and its forces from a run with a twentieth of it, and corrected for the cell's size", "program": "VASP 6.6.1, with our DFT code for the permittivities, and pydefect 0.10.1 for the correction", "known_error": "In 34 cases in oxides and halides, of which only three were free holes, it agreed with measurement on whether a carrier traps itself."}, "notes": ["A starting distortion around a single atom was calculated for Zn and Sr, and for no other element.", "The remaining notes are on the crystal's structure and ground state.", "The gap in r²SCAN is typically 20 to 30% too narrow, by our tests."], "caution": "The crystal's structure or ground state is in some doubt; see the notes after the results.", "values": {"trapping_energy_eV": 0.0}, "structure": {"cell": {"a": 5.818, "b": 3.337, "c": 11.331}, "sites": [["Sr", "4c", 0.1924, 0.25, 0.131], ["Zn", "4c", 0.2934, 0.25, 0.8688], ["O", "4c", 0.0489, 0.25, 0.7418], ["O", "4c", 0.2619, 0.25, 0.4585]], "relaxed_in": "r²SCAN", "starting_structure": "a measured one from the Crystallography Open Database"}, "ground_state": {"method": "r²SCAN", "program": "our DFT code", "energy_above_hull_meV_per_atom": 0, "magnetic_order": "none"}, "notes_on_the_results": {"notes": ["The supercell has 96 atoms, and its images lie 11.6 Å apart. In that cell, at one mean-value k-point, away from Γ, VASP relaxed three starting distortions with PBEsol, in which none bound the electron, and then the likeliest of them with r²SCAN. In r²SCAN, at that k-point, the undistorted cell's lowest empty orbital is 46% on O, 40% on Zn and 14% on Sr, counting only what lies within spheres about the atoms, which would miss much of it if it is s-like.", "No self-trapped electron was found. Held on and around one Zn (one with 4 O neighbours), it costs 0.81 eV more than a free electron at the conduction-band bottom, and is on the verge of spreading out. So the trapping energy is given as 0. A large polaron, wider than the cell, isn't ruled out.", "The remaining notes are on the crystal's structure and ground state.", "Learned potentials relaxed some other structures of this formula and put them higher, and DFT didn't calculate them, so one may still be lower."]}, "run_times": {"this_property": ["Our DFT code, r²SCAN single point (16 atoms, 40 k-points): 11 s on 4 vCPUs (Intel Xeon 6975P-C).", "Our DFT code, r²SCAN DFPT Γ-point phonons, permittivity and Born charges with their ground state (16 atoms, 64 k-points, further k-points of its own for the field's response): 5 s on one H100 GPU.", "pydefect, finite-size charge corrections: 2 s on 4 vCPUs (Intel Xeon)."]}}